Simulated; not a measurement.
{"formula": "BaCu2SnGe", "space_group": "P4/nmm", "property": "Mössbauer parameters", "of": {"nucleus": "119Sn"}, "method": {"name": "r²SCAN", "program": "dft", "known_error": "In our tests its isomer shifts missed 27 measured ones by 0.12 mm/s on average, and its splittings were typically a quarter off, and too large for tin(II)."}, "notes": ["The parameters are for atoms at rest. Velocities are for the γ ray of 23.87 keV. The splitting has the sign of eQVzz, for the excited level's tabulated quadrupole moment Q of −132 mb (Stone, IAEA, INDC(NDS)-0833, 2021).", "The isomer shift is against CaSnO₃ or SnO₂, from the density at the nucleus by a straight line that is fitted to the measured shifts of 27 sites. How well it ranks similar crystals hasn't been tested.", "Spin–orbit coupling is left out, which can move the gradients at and beside Sn. In our tests it moved some heavy elements' by next to nothing, and Bi's in Bi₂Se₃ by over half."], "structure": {"origin_choice": 2, "cell": {"a": 4.491, "c": 10.686}, "sites": [["Ba", "2c", 0.25, 0.25, 0.2317], ["Cu", "2a", 0.75, 0.25, 0], ["Cu", "2c", 0.25, 0.25, 0.6468], ["Sn", "2b", 0.75, 0.25, 0.5], ["Ge", "2c", 0.25, 0.25, 0.8873]], "relaxed_in": "r²SCAN", "starting_structure": "a calculated one from the Open Quantum Materials Database"}, "values": {"sites": {"Sn": {"isomer_shift_mm_per_s": 2.08, "quadrupole_splitting_mm_per_s": 1.55, "Vzz_1e21_V_per_m2": -18.7, "asymmetry": 0, "Vzz_axis": "along c"}}}, "ground_state": {"method": "r²SCAN", "program": "dft", "energy_above_hull_meV_per_atom": 71, "magnetic_order": "none"}, "notes_on_the_results": {"notes": ["By Löwdin's projections, Sn's valence shell holds 1.47 s and 2.85 p electrons, of which the p orbital along the axis of Vzz holds 1.12 electrons, and the two across it 0.86 each on average. These counts move charge from anions to cations, so they compare only between sites with like neighbours, and to about 0.03 electron. In our tests such counts followed large changes of a gradient, but not always those of about 10%. In a few test crystals an s electron was worth about +3.6 mm/s of shift, and a p electron −0.4."]}, "run_times": {"this_property": ["r²SCAN single point with electric field gradients (10 atoms, 1,960 k-points): 26 s on 16 vCPUs (AMD EPYC).", "r²SCAN single point with electric field gradients (10 atoms, 800 k-points): 44 s on 4 vCPUs (AMD EPYC).", "r²SCAN single point (10 atoms, 384 k-points): 34 s on 4 vCPUs (AMD EPYC).", "Together these used 12 vCPU-minutes."]}}